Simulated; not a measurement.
{"material": "amorphous SiO₂/largely crystalline HfO₂ with an oxide layer of 75% Sr and 25% Pr", "family": "dipole layers between amorphous silica and largely crystalline hafnia", "design": {"dopant": "Sr", "codopant": "Pr", "share": 25}, "added_cations_1e14_per_cm2": {"Pr": 1.81, "Sr": 5.44}, "method": "Learned potentials made this structure. NEP89 quenched the two films, and PET-MAD relaxed them, and then, with every mass set to 25 u, melted the middle of the stack at 5000 K, held it at 3200 K for 4.5 ps, cooled it to 1400 K in 9 ps and then to 100 K, and relaxed it. r²SCAN in our DFT code at 500 eV (PAW, Γ point, dipole correction) then relaxed it for up to 12 steps, towards 0.12 eV/Å. Atoms tagged 0 stayed where the potentials put them, and those tagged 2 moved as one body. The undoped stacks' and crystalline oxides' values were calculated beforehand in our DFT code, with the same PAW files. A threshold shift is the vacuum step of a blank, which is the same stack with a layer of HfO₂, less this stack's. The learned potential is poor for open 4f shells, so it melted La in place of Pr, and only the DFT relaxation tells the two apart. There Pr is trivalent, with its 4f electrons held in the core, so their levels are left out of the gap.", "check_against_measurements": "This method missed its check: for six elements, differences between mean shifts were 0.32 V off, where 0.25 was allowed and predicting no change gives 0.44. That supports a large change's direction, and not its size. The other quantities are unchecked. No measured shift was compared for Pr. Measured with Sr alone, in other stacks: the most negative of five caps of unknown dose (Kirsch et al., Applied Physics Letters, 2008), whose shifts were 0.25 to 0.6 V in size (Sivasubramani et al., VLSI Symposium 2007).", "limits": "There is no silicon channel, gate metal or fixed charge, and the layer was put at the interface by hand. The potentials have no explicit long-range electrostatics. PET-MAD's energies favour large dipoles more than r²SCAN's do, so it probably exaggerates differences between layers. The slab's free faces can set its gap. The melt's height is fixed by an assumed volume for each oxide, which the added thickness mostly repeats.", "note": "This is one small glass. Its step scatters from glass to glass by 0.6 to 1.2 V, depending on the layer, so only the mean of many is a prediction. A state's shares are as our DFT code divides it among the atoms, and another division would give other shares.", "caution": "Some of these results are doubtful; see the notes after them.", "zero_of_the_shifts": "The blank only adds HfO₂ to HfO₂, which should shift nothing, yet its vacuum step lies 0.26 ± 0.05 V from that of the stack with no layer, for an unknown cause. So the zero of these shifts is unsure by about that much, and those from the blank were mostly more negative than the measured ones.", "threshold_shift_of_all_cells_V": {"mean": -0.888, "standard_error": 0.077, "cells": 127, "mean_from_the_stack_with_no_layer": -0.621}, "r2SCAN": {"vacuum_step_hafnia_less_silica_eV": -0.513, "slab_gap_eV": 4.257, "highest_filled_state_shares": {"Si": 0.02, "O": 0.96, "Hf": 0.01, "Sr": 0.0, "Pr": 0.0}, "lowest_empty_state_shares": {"Si": 0.15, "O": 0.7, "Hf": 0.01, "Sr": 0.07, "Pr": 0.07}, "threshold_shift_V": -1.339, "largest_force_left_eV_per_angstrom": 0.075, "dopants": {"Pr": {"effective_coordination_number": 3.84, "oxygen_bond_angstrom": 2.303, "share_of_its_oxygens_on_Si": 0.71, "share_of_its_oxygens_on_Hf": 0.43}, "Sr": {"effective_coordination_number": 5.6, "oxygen_bond_angstrom": 2.546, "share_of_its_oxygens_on_Si": 0.55, "share_of_its_oxygens_on_Hf": 0.55}}, "Si_O_Si_bridges": 42, "oxygens_on_one_Si": 13, "O_O_bonds": 0}, "structure_from_the_learned_potentials": {"cell_angstrom": [10.5, 10.5, 29.0], "elements": "Si Si Si O O O O O Si O O O O O O O O O Si O Si O O O Si O O O O O Si O Si O O Si Si O Si Si Si O O O Si O O O Si O O Si O Si Si O O O O O O O O Si O O O Si Si O Si Si Hf O O Hf Hf O Hf O O O O O O Hf O Hf O Hf Hf O O Hf Hf O O O O Hf O O Hf O O O O Hf Hf Hf O Hf O O O O O Hf O O O O O Hf O Hf Hf O Hf O O O Hf O Hf O O O O O Hf O O O O Sr O O Sr Sr O Sr O Pr O Sr Pr O O Sr O", "tags": "10100011001001011011010010101011010110001111011001101101000110010101100012212221222112122222121212221112112111221111212111212122111122222121112111111111111111111", "positions_angstrom": [[5.925, 9.373, 10.684], [5.356, 6.507, 5.806], [5.507, 1.588, 9.155], [4.18, 5.397, 5.645], [1.628, 4.806, 5.573], [1.114, 8.47, 7.74], [4.754, 2.297, 10.341], [5.181, 2.87, 15.367], [8.049, 5.33, 6.018], [6.78, 2.412, 8.471], [3.161, 2.261, 13.612], [6.089, 2.103, 5.954], [2.906, 4.525, 7.869], [3.412, 0.837, 15.798], [0.042, 10.028, 5.941], [0.368, 2.865, 13.613], [4.001, 7.28, 12.86], [6.75, 5.894, 5.212], [3.168, 5.542, 9.175], [7.327, 9.335, 11.531], [1.043, 8.726, 6.148], [5.605, 8.138, 9.671], [2.514, 9.02, 5.588], [9.442, 9.755, 8.274], [0.882, 9.856, 11.662], [4.476, 9.098, 7.492], [4.639, 9.53, 11.647], [7.927, 3.803, 6.526], [1.345, 0.566, 14.106], [8.487, 1.21, 6.723], [1.385, 4.81, 11.692], [1.987, 3.309, 11.733], [0.017, 8.71, 8.898], [10.271, 4.965, 11.698], [3.513, 2.834, 5.932], [2.46, 10.276, 15.016], [1.602, 2.005, 13.023], [0.571, 7.324, 5.487], [4.574, 1.642, 6.305], [4.758, 7.742, 8.326], [3.667, 2.31, 15.173], [1.337, 0.926, 11.685], [6.194, 0.199, 9.73], [6.559, 5.389, 15.518], [0.358, 5.767, 5.926], [0.72, 9.559, 10.063], [3.602, 9.547, 14.081], [5.62, 6.753, 7.388], [9.351, 6.058, 8.452], [1.885, 5.37, 10.191], [8.78, 5.016, 9.521], [4.083, 9.208, 5.911], [4.491, 5.197, 9.999], [9.163, 4.108, 10.827], [9.804, 0.37, 7.145], [9.732, 7.386, 9.315], [4.896, 7.964, 5.187], [0.142, 5.61, 7.547], [4.504, 1.344, 7.91], [8.254, 0.369, 13.648], [1.945, 5.672, 12.968], [0.369, 1.413, 7.85], [4.37, 0.25, 5.487], [3.358, 6.043, 13.707], [9.456, 5.36, 5.191], [2.046, 8.855, 12.135], [3.315, 7.041, 8.492], [3.582, 8.823, 12.669], [8.352, 9.472, 12.887], [8.207, 6.273, 7.338], [3.06, 4.377, 6.246], [7.349, 2.369, 6.934], [6.413, 7.579, 18.136], [9.883, 5.26, 23.757], [6.386, 8.066, 23.812], [8.293, 10.393, 19.621], [1.136, 9.218, 23.381], [9.885, 0.01, 23.758], [8.134, 3.967, 23.386], [6.802, 8.026, 16.306], [1.135, 7.748, 21.991], [1.133, 5.223, 21.799], [2.884, 5.26, 23.753], [0.939, 3.781, 18.28], [4.834, 6.282, 17.761], [2.885, 1.384, 22.283], [9.865, 9.555, 12.15], [8.137, 9.217, 23.386], [6.382, 2.817, 23.813], [6.384, 1.381, 22.288], [1.134, 3.968, 23.381], [8.132, 2.496, 21.999], [9.667, 2.566, 16.17], [2.886, 6.634, 22.283], [7.899, 5.032, 19.738], [4.643, 10.473, 21.8], [5.194, 9.056, 18.5], [2.886, 8.07, 23.808], [4.64, 5.224, 21.801], [4.635, 3.967, 23.383], [3.175, 6.21, 15.323], [2.936, 6.423, 20.115], [1.25, 10.475, 19.69], [8.135, 7.747, 21.997], [9.913, 1.132, 20.144], [8.522, 0.753, 17.85], [8.134, 5.22, 21.803], [2.873, 2.607, 18.272], [9.715, 7.439, 18.333], [8.073, 6.837, 15.306], [4.637, 7.748, 21.995], [9.882, 1.381, 22.286], [1.264, 1.175, 18.041], [2.944, 3.935, 19.795], [9.229, 5.241, 14.804], [6.292, 6.476, 20.109], [8.134, 10.471, 21.803], [4.769, 4.885, 16.006], [6.384, 5.258, 23.76], [8.674, 3.446, 18.927], [10.368, 9.222, 18.977], [2.83, 1.312, 20.193], [1.133, 10.473, 21.799], [9.984, 2.283, 18.064], [9.888, 8.069, 23.809], [4.498, 10.476, 19.647], [4.638, 9.218, 23.384], [1.132, 2.496, 21.992], [1.327, 5.278, 19.657], [6.239, 3.927, 19.778], [7.977, 8.52, 19.11], [9.874, 6.156, 20.104], [6.386, 6.631, 22.287], [4.635, 2.498, 21.994], [9.884, 6.632, 22.285], [6.385, 0.008, 23.762], [2.886, 0.01, 23.752], [9.572, 7.724, 16.376], [2.883, 2.82, 23.807], [1.685, 9.29, 15.978], [4.639, 5.121, 19.557], [2.796, 9.308, 19.505], [9.885, 2.819, 23.81], [1.019, 6.481, 18.043], [6.486, 0.776, 20.03], [0.837, 4.894, 15.897], [9.866, 2.767, 10.325], [4.387, 1.297, 18.208], [8.736, 0.807, 10.2], [1.724, 2.342, 9.431], [8.073, 6.13, 18.035], [2.979, 7.946, 17.53], [2.75, 3.319, 16.095], [5.375, 4.037, 11.679], [7.81, 3.817, 11.707], [6.483, 2.349, 17.882], [8.726, 3.18, 14.167], [4.446, 4.86, 13.654], [4.505, 3.901, 17.814], [9.835, 10.178, 15.769], [8.251, 8.136, 13.758]]}, "structure_after_r2SCAN": {"cell_angstrom": [10.5, 10.5, 29.0], "elements": "Si Si Si O O O O O Si O O O O O O O O O Si O Si O O O Si O O O O O Si O Si O O Si Si O Si Si Si O O O Si O O O Si O O Si O Si Si O O O O O O O O Si O O O Si Si O Si Si Hf O O Hf Hf O Hf O O O O O O Hf O Hf O Hf Hf O O Hf Hf O O O O Hf O O Hf O O O O Hf Hf Hf O Hf O O O O O Hf O O O O O Hf O Hf Hf O Hf O O O Hf O Hf O O O O O Hf O O O O Sr O O Sr Sr O Sr O Pr O Sr Pr O O Sr O", "tags": "10100011001001011011010010101011010110001111011001101101000110010101100012212221222112122222121212221112112111221111212111212122111122222121112111111111111111111", "positions_angstrom": [[6.016, 9.376, 10.607], [5.356, 6.507, 5.806], [5.54, 1.539, 9.134], [4.18, 5.397, 5.645], [1.628, 4.806, 5.573], [1.114, 8.47, 7.74], [4.795, 2.178, 10.357], [5.471, 2.92, 14.967], [8.049, 5.33, 6.018], [6.78, 2.412, 8.471], [3.359, 2.333, 13.324], [6.089, 2.103, 5.954], [2.906, 4.525, 7.869], [3.614, 0.99, 15.563], [0.042, 10.028, 5.941], [0.511, 2.939, 13.491], [4.095, 7.346, 12.636], [6.75, 5.894, 5.212], [3.173, 5.548, 9.175], [7.448, 9.325, 11.383], [1.043, 8.726, 6.148], [5.625, 8.118, 9.654], [2.514, 9.02, 5.588], [9.442, 9.755, 8.274], [0.971, 9.928, 11.598], [4.476, 9.098, 7.492], [4.759, 9.645, 11.582], [7.927, 3.803, 6.526], [1.55, 0.659, 13.92], [8.487, 1.21, 6.723], [1.421, 4.862, 11.626], [2.056, 3.376, 11.579], [0.017, 8.71, 8.898], [10.297, 4.994, 11.669], [3.513, 2.834, 5.932], [2.628, 10.392, 14.89], [1.729, 2.098, 12.851], [0.571, 7.324, 5.487], [4.574, 1.642, 6.305], [4.758, 7.742, 8.326], [3.938, 2.409, 14.862], [1.404, 1.004, 11.535], [6.287, 0.159, 9.607], [6.948, 5.204, 15.257], [0.358, 5.767, 5.926], [0.747, 9.574, 10.022], [3.73, 9.529, 14.028], [5.62, 6.753, 7.388], [9.351, 6.058, 8.452], [1.857, 5.477, 10.142], [8.768, 5.017, 9.507], [4.083, 9.208, 5.911], [4.472, 5.138, 9.997], [9.221, 4.109, 10.782], [9.804, 0.37, 7.145], [9.733, 7.385, 9.311], [4.896, 7.964, 5.187], [0.142, 5.61, 7.547], [4.504, 1.344, 7.91], [8.251, 0.314, 13.547], [2.055, 5.692, 12.896], [0.369, 1.413, 7.85], [4.37, 0.25, 5.487], [3.501, 6.136, 13.537], [9.456, 5.36, 5.191], [2.168, 8.962, 12.043], [3.315, 7.041, 8.492], [3.7, 8.903, 12.57], [8.423, 9.436, 12.778], [8.207, 6.273, 7.338], [3.06, 4.377, 6.246], [7.349, 2.369, 6.934], [6.626, 7.718, 17.838], [10.178, 5.432, 23.429], [6.682, 8.239, 23.484], [8.606, 10.502, 19.343], [1.432, 9.39, 23.053], [10.18, 0.182, 23.43], [8.429, 4.14, 23.058], [6.769, 7.964, 15.928], [1.43, 7.92, 21.663], [1.428, 5.396, 21.471], [3.179, 5.433, 23.424], [1.238, 3.926, 17.962], [5.096, 6.35, 17.469], [3.18, 1.557, 21.954], [9.98, 9.62, 12.141], [8.432, 9.389, 23.058], [6.677, 2.99, 23.485], [6.679, 1.553, 21.96], [1.43, 4.14, 23.053], [8.428, 2.669, 21.671], [9.78, 2.666, 15.963], [3.181, 6.807, 21.955], [8.198, 5.233, 19.408], [4.938, 10.646, 21.472], [5.414, 9.182, 18.163], [3.181, 8.243, 23.48], [4.935, 5.397, 21.473], [4.93, 4.14, 23.055], [3.4, 6.347, 15.144], [3.216, 6.578, 19.769], [1.541, 10.624, 19.377], [8.431, 7.92, 21.669], [10.212, 1.339, 19.821], [8.814, 0.874, 17.596], [8.429, 5.393, 21.474], [3.169, 2.716, 17.985], [9.975, 7.65, 18.025], [8.294, 6.92, 15.186], [4.933, 7.921, 21.666], [10.178, 1.554, 21.957], [1.545, 1.328, 17.734], [3.224, 4.087, 19.475], [9.594, 5.475, 14.656], [6.575, 6.635, 19.772], [8.429, 10.644, 21.475], [5.061, 4.965, 15.743], [6.679, 5.43, 23.432], [8.986, 3.647, 18.644], [10.571, 9.341, 18.928], [3.124, 1.476, 19.861], [1.428, 10.646, 21.471], [10.266, 2.435, 17.832], [10.183, 8.242, 23.481], [4.794, 10.617, 19.326], [4.934, 9.39, 23.055], [1.428, 2.669, 21.664], [1.605, 5.452, 19.323], [6.56, 4.089, 19.472], [8.196, 8.679, 18.731], [10.144, 6.331, 19.775], [6.681, 6.804, 21.958], [4.931, 2.671, 21.665], [10.179, 6.805, 21.956], [6.68, 0.18, 23.434], [3.181, 0.183, 23.423], [9.673, 8.092, 16.13], [3.178, 2.993, 23.479], [1.818, 9.495, 15.903], [4.928, 5.228, 19.257], [3.068, 9.464, 19.191], [10.18, 2.992, 23.482], [1.251, 6.647, 17.704], [6.774, 0.906, 19.709], [1.162, 4.993, 15.632], [9.956, 2.808, 10.247], [4.692, 1.416, 17.887], [8.814, 0.849, 10.221], [1.804, 2.347, 9.343], [8.359, 6.305, 17.644], [3.262, 8.055, 17.229], [3.106, 3.491, 15.774], [5.439, 3.926, 11.64], [7.884, 3.757, 11.677], [6.814, 2.464, 17.604], [8.821, 3.51, 14.085], [4.614, 4.976, 13.494], [4.834, 3.965, 17.516], [9.983, 10.484, 15.455], [8.334, 8.028, 13.508]]}, "notes_on_the_results": {"known_limit": "Where our DFT code holds a lanthanide's 4f shell in the core, it uses pslibrary's PAW files with an added f projector. That projector was set by agreement with VASP, so a repeat in VASP isn't wholly independent. "}, "run_times": ["melt and quench of 2 cells with the learned potential PET-MAD, 64 runs (161 atoms): 2,069 to 5,123 s each on 4 vCPUs (AMD EPYC, Intel Xeon).", "r²SCAN relaxation in our DFT code, 127 runs (161 atoms): 134 to 1,292 s each on 16 vCPUs (AMD EPYC, Intel Xeon).", "HSE06 single point in our DFT code, 4 runs (161 atoms): 418 to 782 s each on 16 vCPUs (AMD EPYC, Intel Xeon)."]}